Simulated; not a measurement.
{"formula": "TiPd2", "space_group": "I4/mmm", "property": "vacancy", "of": {"defect": "Ti vacancy", "ends_as": "Pd on Ti's site beside a vacancy of Pd", "charge": 0}, "method": {"name": "r²SCAN supercell, relaxed in a fixed cell", "program": "dft", "known_error": "In 25 pure metals the vacancy's energy was 0.3 eV from the measured one on average and up to 1.1 eV off; no alloy or metallic compound was checked, and of magnetic compounds only two oxides, whose O vacancies were 0.3 and 0.9 eV too high."}, "notes": ["Those differ slightly, which adds to the error of any difference between the runs, and can by itself fail a check.", "It is in a supercell of 48 atoms that repeats every 9.3 Å.", "In the compound the chemical potential of Ti is at most its element's, and wherever it is lower, the vacancy costs less by as much."], "values": {"formation_energy_with_its_atom_put_in_its_element_eV": 2.75, "the_same_with_no_atom_moved_eV": 3.56, "element_as": "ω-Ti (space group P6/mmm, lower in r²SCAN than its usual form)", "change_of_net_moment_muB": 0.0}, "structure": {"cell": {"a": 3.244, "c": 8.681}, "sites": [["Ti", "2a", 0, 0, 0], ["Pd", "4e", 0, 0, 0.3429]], "relaxed_in": "r²SCAN", "starting_structure": "a calculated one from the Materials Project"}, "ground_state": {"method": "r²SCAN", "program": "dft", "energy_above_hull_meV_per_atom": 0, "magnetic_order": "none"}, "notes_on_the_results": {"notes": ["Relaxing moves the nearest atoms: 10 Pd by between 2.48 Å inwards and 0.14 Å outwards. One Pd atom moves into the empty site and leaves its own, so the defect is an antisite beside a vacancy of Pd. The distances that shorten by 0.4 Å or more, to under 3.6 Å, are 1 Pd–Pd from 4.59 to 2.76 Å, 2 Pd–Pd from 3.24 to 2.78 Å, 2 Pd–Pd from 4.24 to 2.78 Å, 1 Pd–Pd from 5.34 to 2.83 Å, 1 Pd–Pd from 4.91 to 2.98 Å and 2 Pd–Ti from 5.31 to 3.37 Å.", "One Pd lies 5.3 Å away, about as far as the supercell reaches, yet its bond to one Ti, which is 4.6 Å from the defect, goes from 2.98 to 3.10 Å. So the distortion may be that of the defect and its copies together, and a lone one's may differ. Those distances are from the nearer of the moved atom's old and new sites. A learned potential (PET-OMat) gave DFT its first guess, and found no other low minimum by pushing the atoms around this vacancy. The potential also relaxed nearby atoms of other elements into the empty site. Only its lowest result was a further starting structure for DFT, with one Pd moved in from 2.7 Å away. That led to the lowest form. A form with the site still empty could persist behind a barrier, which wasn't calculated. Such a search can miss a still lower form. Also relaxed: the same site from its first guess, 0.55 eV higher (its largest move is Pd's 0.24 Å)."]}, "run_times": {"this_property": ["The learned potential PET-OMat, relaxations of a supercell with a vacancy (47 atoms, 1 defect position): 22 s on 16 vCPUs (AMD EPYC).", "r²SCAN relaxation in a fixed cell (47 atoms, 3×3×3 k-mesh, 6 steps): 5.5 min on 16 vCPUs (Intel Xeon).", "r²SCAN single point, 5 runs: from 21 s (3 atoms, 3,456 k-points) to 8.1 min (47 atoms, 6×6×6 k-mesh) on 16 vCPUs (Intel Xeon), summing to 14 min.", "r²SCAN single point (3 atoms, 432 k-points): 12 s on 4 vCPUs (Intel Xeon).", "r²SCAN relaxation in a fixed cell, 2 runs (3×3×3 k-mesh): 62 s (47 atoms, 5 steps) and 3.5 min (48 atoms, 4 steps) on 16 vCPUs (Intel Xeon).", "r²SCAN single point, 4 runs: from 91 s (47 atoms, 3×3×3 k-mesh, spin-polarised) to 5.2 min (48 atoms, 6×6×6 k-mesh) on 16 vCPUs, summing to 13 min.", "Together these used 10 vCPU-hours.", "Its runs, timed or not, include those on the perfect crystal, but not any shared ones behind its element's energy.", "Besides those, the learned potential PET-OMat, relaxations with an atom of another element moved into the empty site: 5 min on 16 vCPUs (AMD EPYC), for 64 vacancies at once."]}}